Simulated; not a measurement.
{"formula": "Gd(TeO3)F", "space_group": "P2_1/m", "property": "band gap", "method": {"name": "HSE06, without phonons or spin–orbit coupling, but for the values that name the coupling", "program": "dft", "known_error": "In our tests on crystals other than halides to which it gave 4 to 6 eV, HSE06 missed 14 measured band gaps by 0.4 eV on average, nearly always too narrow, and 28 edges of absorption by as much, either way."}, "notes": ["The least direct gap is taken within one spin.", "HSE06's band edges were sought on its k-mesh, at points where the ground state's bands lie at or near their edges, and where its own levels pointed to a narrower gap. So a place that symmetry doesn't fix is usually taken from those bands, and is only rough.", "That is with the moments along c, and is only an estimate, since a magnet's band edges may be other states in the two methods.", "Coordinates of k are in the reciprocal axes of the conventional cell.", "The remaining notes are on the crystal's structure and ground state.", "r²SCAN can choose the wrong magnetic order, or give one to a crystal that really has none."], "caution": "The crystal's structure or ground state is in some doubt; see the notes after the results.", "values": {"band_gap_eV": 4.48, "gap_type": "indirect", "valence_top_at": "near k = (0.49, 0.25, −0.01)", "conduction_bottom_at": "zone-boundary point k = (0.5, 0, −0.5)", "least_direct_gap_eV": 4.57, "least_direct_gap_at": "zone-boundary point k = (0.5, 0, −0.5)", "band_gap_with_spin_orbit_eV": 4.46}, "structure": {"cell": {"a": 4.505, "b": 7.191, "c": 6.82, "beta": 94.78}, "sites": [["Gd", "2e", 0.0432, 0.25, 0.1241], ["Te", "2e", 0.7882, 0.25, 0.6399], ["O", "2e", 0.076, 0.25, 0.4631], ["O", "4f", 0.0608, 0.5692, 0.1794], ["F", "2e", 0.5426, 0.25, 0.1358]], "relaxed_in": "r²SCAN", "starting_structure": "a calculated one, made by putting other elements into a structure from the Materials Project or the Crystallography Open Database and relaxing it with the learned potential PET-OMat"}, "ground_state": {"method": "r²SCAN", "program": "dft", "energy_above_hull_meV_per_atom": 37, "band_gap_eV": 3.56, "band_gap_with_spin_orbit_eV": 3.55, "magnetic_order": "ferromagnetic", "kind_of_order_is_decided_in_this_method": false}, "notes_on_the_results": {"notes": ["Both edges belong to the majority spin.", "The gap with spin–orbit coupling is HSE06's, less the 0.02 eV that the coupling takes from the gap in r²SCAN on this structure.", "The remaining notes are on the crystal's structure and ground state.", "The magnetic order is undecided, since the lowest states are too close to rank with confidence."]}, "run_times": {"this_property": ["HSE06 single point with band energies (12 atoms, 24 k-points, bands at 5 k-points, spin-polarised): 48 s on 16 vCPUs (Intel Xeon)."]}}